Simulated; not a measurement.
{"formula": "LaSiBO5", "space_group": "P3_1", "property": "Seebeck coefficient against doping and temperature", "of": {"carriers": "electrons"}, "method": {"name": "Boltzmann equation at a constant relaxation time, on HSE06's bands with spin–orbit coupling, as our own script fitted them to its levels and r²SCAN's", "program": "The DFT code and BoltzTraP2 26.3.1"}, "notes": ["BoltzTraP2 interpolated the bands from 89 k-points that symmetry leaves distinct, and misses further points near the edges by about 2 meV.", "Each mass is that of one parabolic band with as many electrons and the same conductivity or Seebeck coefficient.", "The values without an axis are for grains of all orientations side by side.", "While one sign of carrier conducts, the coefficient depends on how the relaxation time changes with energy, and not on its length. The second set of values has scattering in proportion to the density of states, which in doped crystals missed measurements by more, nearly always falling short, and sometimes had the wrong sign.", "Doping only moves the Fermi level in the static crystal's bands, which is crude at 10²¹ per cm³. Phonon drag and polarons are left out, and whether the crystal can be so doped or so heated isn't calculated.", "The remaining notes are on the crystal's structure and ground state.", "The gap in r²SCAN is typically 20 to 30% too narrow, by our tests."], "caution": "Some of these results are doubtful; see the notes after them.", "structure": {"cell": {"a": 6.89, "c": 6.738}, "sites": [["La", "3a", -0.0008, 0.4093, 0], ["Si", "3a", -0.002, 0.4135, 0.5016], ["B", "3a", 0.1011, 0.1133, 0.3123], ["O", "3a", -0.0513, 0.9476, 0.4518], ["O", "3a", 0.1348, 0.6068, 0.6611], ["O", "3a", 0.1532, 0.3465, 0.361], ["O", "3a", 0.3324, 0.1414, 0.3137], ["O", "3a", 0.5458, 0.3987, 0.6716]], "relaxed_in": "r²SCAN", "starting_structure": "a measured one from the Crystallography Open Database"}, "values": {"seebeck_coefficient_microvolt_per_K": null}, "ground_state": {"method": "r²SCAN", "program": "dft", "energy_above_hull_meV_per_atom": 0, "magnetic_order": "none"}, "notes_on_the_results": {"notes": ["The fit to HSE06's levels misses by more than our check allows. So the figures are only a guide, and aren't counted as this crystal's values.", "The bands are r²SCAN's, corrected by a fit to HSE06's own levels at 60 k-points. Near the edges the fit misses a point that is left out of it by about 30 meV, on average.", "The bands have a gap of 7.24 eV, against a gap of 5.14 eV in r²SCAN with spin–orbit coupling. HSE06 places f bands only roughly, so these results would be unreliable if the narrow f bands of La lay near a band edge, which this calculation doesn't tell.", "Within 0.3 eV of their bottom, the conduction bands have minima at Γ (one valley), at Γ (one valley, 0.09 eV higher), at a point near k = (0, 0, 0.05) (2 valleys, with one spin, 0.12 eV higher), at A (one valley, with one spin, 0.23 eV higher) and further off at other points. Here k is in the reciprocal axes of the conventional cell. Near the conduction band's bottom the fit misses one of HSE06's own levels by 79 meV, so a valley there may be only the fit's, and the electrons' masses and coefficients may be well off. Valleys with a barrier of under 15 meV between them count as one. Where the coupling parts the spins, a valley that is named for a point may lie beside it.", "The highest power factor is sought among the dopings of 10¹⁷ to 10²¹ per cm³ that give the coefficient the carriers' own sign, and leave the Fermi level within 0.5 eV of the gap. At 900 K it is still rising at one of those limits.", "The remaining notes are on the crystal's structure and ground state.", "The crystal's relaxation moved far from the starting structure."], "on_the_method": {"known_error": "In our only tests with gaps over 1 eV in r²SCAN, on three oxides and TiCoSb, whose gaps reach 2.2 eV, it fell short of all 14 measured coefficients, typically by a third."}}, "run_times": {"this_property": ["r²SCAN+SOC single point with band energies, 6 runs (24 atoms, 4×4×4 k-mesh): from 23 s (bands at 6 k-points) to 66 s (bands at 50 k-points) on 16 vCPUs (AMD EPYC), summing to 4.1 min.", "Gaussian-process model of a hybrid's correction to the bands, 5 runs: 1 to 3 s each on 4 vCPUs (AMD EPYC), summing to 12 s.", "HSE06+SOC single point with band energies, 5 runs (24 atoms, 18 k-points, light settings): from 5.1 min (bands at 9 k-points) to 7.6 min (bands at 12 k-points) on 16 vCPUs (AMD EPYC), summing to 32 min.", "BoltzTraP2, band interpolation and Boltzmann transport (24 atoms, 60 bands, 89 irreducible k-points): 15 s on 4 vCPUs (AMD EPYC).", "BoltzTraP2, band interpolation and search for valleys (24 atoms, 60 bands, 89 irreducible k-points): 3 s on 4 vCPUs (AMD EPYC).", "Together these used 9.7 vCPU-hours."]}}